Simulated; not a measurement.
{"formula": "NaPO3", "space_group": "P-1", "property": "point defect", "of": {"defect": "F on O's site", "site": ["O", "2i", 0.1271, 0.7334, 0.5099]}, "method": {"name": "r²SCAN supercell at one k-point, searched from several starting structures in PBEsol, corrected for its size, and set against HSE06's band edges", "program": "VASP 6.6.1, with our DFT code for the band edges and the permittivity, and pydefect 0.10.1 for the correction"}, "notes": ["The remaining notes are on the crystal's structure and ground state.", "The gap in r²SCAN is typically 20 to 30% too narrow, by our tests."], "caution": "Some of these results are doubtful; see the notes after them.", "structure": {"cell": {"a": 7.017, "b": 7.066, "c": 7.832, "alpha": 93.61, "beta": 103.12, "gamma": 90.01}, "sites": [["Na", "2i", 0.0551, 0.2516, 0.2799], ["Na", "2i", 0.256, 0.4769, 0.0148], ["Na", "2i", 0.4215, 0.7434, 0.7017], ["P", "2i", 0.0405, 0.7369, 0.3187], ["P", "2i", 0.2806, 0.9461, 0.1162], ["P", "2i", 0.3792, 0.2644, 0.6784], ["O", "2i", 0.0431, 0.5623, 0.2016], ["O", "2i", 0.1271, 0.7334, 0.5099], ["O", "2i", 0.132, 0.9133, 0.2424], ["O", "2i", 0.1772, 0.1839, 0.7105], ["O", "2i", 0.2424, 0.8062, 0.962], ["O", "2i", 0.2755, 0.1541, 0.0956], ["O", "2i", 0.3658, 0.2694, 0.4873], ["O", "2i", 0.4415, 0.4381, 0.7968], ["O", "2i", 0.4893, 0.9124, 0.247]], "relaxed_in": "r²SCAN", "starting_structure": "a calculated one from the Materials Project"}, "values": {"host_band_gap_eV": 7.2, "stable_charges": [1, -1], "transition_levels": [{"charges": "+1/-1", "above_valence_band_eV": 4.39, "below_conduction_band_eV": 2.81}], "formation_energy_with_fermi_level_at_valence_band_top_eV": {"+1": -2.63, "0": 2.2, "-1": 6.16}, "formation_energy_with_fermi_level_in_mid_gap_eV": 0.97, "growth_for_these_energies": {"favours_the_defect": "most", "chemical_potentials_from_elements_at_0_K_eV": {"F": -3.57, "O": -3.23}, "in_equilibrium_with": ["elemental P", "solid NaF from the Materials Project", "solid NaPO₂F₂ from OQMD"]}, "capture_of_a_carrier": {"charge_before": -1, "captures": "hole", "zero_phonon_line_eV": 3.96, "relaxation_energy_eV": 2.25, "mean_phonon_energy_meV": 59, "huang_rhys_factor": 38.4, "classical_barrier_to_nonradiative_capture_eV": 0.32, "emission_peak_if_radiative_eV": 1.7, "emission_width_at_300_K_eV": 0.95}}, "ground_state": {"method": "r²SCAN", "program": "our DFT code", "energy_above_hull_meV_per_atom": 0, "magnetic_order": "none"}, "notes_on_the_results": {"notes": ["Charges from +1 to −1 were calculated, in a supercell of 90 atoms whose images lie 10.0 Å apart. There, at one mean-value k-point, away from Γ, VASP relaxed 13 defect structures with PBEsol, and then, with r²SCAN, the best at each charge that the defect held. A relaxation stops, often at its first step in the second functional, once it is predicted to gain under 4 meV more in the first or 8 meV in the second, and that gain is counted. One that runs out of steps may have up to 50 meV left. The size correction (after Kumagai and Oba) uses a static permittivity of 4.6 to 5.8 by axis. Of three sites it is on the one that is lowest at a charge of +1, by 0.13 and 1.32 eV in PBEsol. Its other charges were started only there, and on another site its levels may differ. Of the nine sites that O has, only three were calculated.", "Aligned by the mean electrostatic potential, HSE06's valence-band top lies 0.85 eV below r²SCAN's, and its conduction-band bottom 0.33 eV above r²SCAN's, whose gap is 6.02 eV with the supercell's settings. Unless it is said below, a deep level stays put while those edges move, so its depth changes by that edge's shift.", "The level (+1/−1) takes more than one electron at once (negative U), and there the charge 0 lies 0.44 eV higher.", "At a charge of +1, it has 1 P at 1.58 Å and 1 Na at 2.44 Å, where O had 1 P at 1.48 Å and 2 Na at 2.26 to 2.30 Å (of which 1 Na is now 2.64 Å away). At a charge of −1, it has 3 Na at 2.18 to 2.53 Å and 1 P at 2.46 Å, where O had 1 P at 1.48 Å and 2 Na at 2.26 to 2.30 Å, and lies 1.4 Å off the site.", "At a charge of −1 the defect can capture a hole from the valence-band top, which frees 3.96 eV. The atoms then move, by 5.0 amu^½ Å in mass-weighted distance, and give 2.25 eV to phonons, so the emission peaks at 1.70 eV. Of that relaxation, 0.43 eV is the correction for the cell's size, mostly for the ions' polarisation beyond it. The motion and its forces are only those within the cell. By the forces that set off that motion, the phonons' mean energy is 59 meV, and so the Huang–Rhys factor is 38. That makes the band 0.86 eV wide at half its height in the cold, and 0.95 eV at 300 K. The two states' parabolas cross 0.32 eV up, which is the classical barrier to capture without light. Any error in HSE06's gap passes into these energies. This capture is at the level (0/−1), 3.96 eV above the valence-band top and 3.25 eV below the conduction-band bottom. That isn't among the levels above, since the state at a charge of 0 misses being stable by 0.44 eV where it comes nearest. In that state, with one unpaired electron and 83% of the atoms' spin on one P, one F and one O, it has 1 P at 1.84 Å and 2 Na at 2.20 to 2.34 Å, where O had 1 P at 1.48 Å and 2 Na at 2.26 to 2.30 Å, and lies 0.6 Å off the site. Stiff modes rule the phonons' mean energy, so the Huang–Rhys factor is a lower bound. The hole is taken from its band's edge, though by this method it first traps itself in this crystal, by 1.30 eV, which would lower the zero-phonon line by as much. In our tests in GaN, this method's emission peaks were 0.15 to 0.9 eV too low.", "F₂ and O₂ are taken as no richer than at 1000 K and 1 bar, and all else is at 0 K. With the Fermi level less than 2.63 eV above the valence-band top, or less than 1.04 eV below the conduction-band bottom, its energy is below zero, so it would form until it had pushed the Fermi level back.", "Only the nearest neighbours are listed, so longer bonds may be left out. HSE06 often makes so wide a gap too narrow, by a few tenths of an eV or, in the widest, by over 2 eV, so levels may lie further from one edge or both than is given, and one just inside the true gap may be missed. The edges' error also passes into the formation energies of charged states, and of those with a shallow or localised carrier."], "on_the_method": {"known_error": "Twenty donors' levels were 0.15 eV from measured ones on average, but the seven deeper than 0.1 eV were 0.4 off and the worst 1.4; formation energies were 0.5 eV off for Schottky and Frenkel pairs, nearly all in halides, and a like calculation of neutral oxygen vacancies was 0.8 eV off."}}, "run_times": {"this_property": ["Our DFT code, r²SCAN single point (30 atoms, 24 k-points): 26 s on 4 vCPUs (Intel Xeon Platinum 8259CL).", "Our DFT code, HSE06 single point with band energies (30 atoms, 18 k-points, bands at 1 k-point): 1.8 min on 16 vCPUs (AMD EPYC).", "Our DFT code, r²SCAN single point with band energies (30 atoms, 48 k-points, bands at 4 k-points): 10 s on 16 vCPUs (AMD EPYC).", "Our DFT code, r²SCAN DFPT Γ-point phonons, permittivity and Born charges with their ground state (30 atoms, 24 k-points, further k-points of its own for the field's response): 53 s on 16 vCPUs (AMD EPYC).", "pydefect, finite-size charge corrections, 13 runs: 2 to 4 s each on 4 vCPUs (AMD EPYC), summing to 39 s.", "Its runs, timed or not, include those on the perfect crystal, and any on an element, but not those behind its hull of competing phases."]}}